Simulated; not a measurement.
{"material": "amorphous SiO₂/largely crystalline HfO₂ with an oxide layer of 50% B and 50% Pa, at 3.6×10¹⁴ cations/cm²", "family": "thinner and thicker dipole layers between amorphous silica and largely crystalline hafnia", "design": {"dopant": "Pa", "codopant": "B", "share": 50, "cations": 4}, "added_cations_1e14_per_cm2": {"B": 1.81, "Pa": 1.81}, "method": "Learned potentials made this structure. NEP89 quenched the two films, and PET-MAD relaxed them, and then, with every mass set to 25 u, melted the middle of the stack at 5000 K, held it at 3200 K for 4.5 ps, cooled it to 1400 K in 9 ps and then to 100 K, and relaxed it. r²SCAN at 500 eV (PAW, Γ point, dipole correction) then relaxed it for up to 12 steps, towards 0.12 eV/Å. Atoms tagged 0 stayed where the potentials put them, and those tagged 2 moved as one body. The undoped stacks' and crystalline oxides' values were calculated beforehand in the DFT code, with the same PAW files. A threshold shift is the vacuum step of a blank, which is the same stack with a layer of HfO₂, less this stack's. The blank's layer has as many cations as this one. What HSE06 adds to the blank is taken from a blank with eight. No cell was tested for whether bonds still join the silica to the hafnia.", "check_against_measurements": "At this dose the method failed its check. With La, Al and Y, mean shifts from the blank were 0.165 V off, where predicting no shift gives 0.166, though the three came out in the measured order. From the stack with no layer, which wasn't the check's zero, they were 0.05 V off. The measured values were interpolated or scaled from other doses, and the other elements and quantities are unchecked at this one. No measured shift was compared for B. No measured shift was compared for Pa.", "limits": "There is no silicon channel, gate metal or fixed charge, and the layer was put at the interface by hand. The potentials have no explicit long-range electrostatics. PET-MAD's energies favour large dipoles more than r²SCAN's do, so it probably exaggerates differences between layers. The slab's free faces can set its gap. The melt's height is fixed by an assumed volume for each oxide, which the added thickness mostly repeats.", "note": "This is one small glass. Its step scatters from glass to glass by 0.6 to 1.2 V, depending on the layer, so only the mean of many is a prediction. A state's shares are as the DFT code divides it among the atoms, and another division would give other shares.", "zero_of_the_shifts": "The blank only adds HfO₂ to HfO₂, which should shift nothing, yet its vacuum step lies 0.21 ± 0.05 V from that of the stack with no layer, for an unknown cause. So the zero of these shifts is unsure by about that much, and those from the blank were mostly more negative than the measured ones.", "threshold_shift_of_all_cells_V": {"mean": -0.231, "standard_error": 0.065, "cells": 126, "mean_from_the_stack_with_no_layer": -0.014}, "r2SCAN": {"vacuum_step_hafnia_less_silica_eV": -1.869, "slab_gap_eV": 3.398, "highest_filled_state_shares": {"O": 0.93, "Si": 0.01, "Hf": 0.02, "B": 0.01, "Pa": 0.03}, "lowest_empty_state_shares": {"O": 0.11, "Si": 0.0, "Hf": 0.0, "B": 0.0, "Pa": 0.88}, "threshold_shift_V": 0.514, "largest_force_left_eV_per_angstrom": 0.1, "dopants": {"B": {"effective_coordination_number": 2.99, "oxygen_bond_angstrom": 1.367, "share_of_its_oxygens_on_Si": 0.33, "share_of_its_oxygens_on_Hf": 0.67}, "Pa": {"effective_coordination_number": 5.23, "oxygen_bond_angstrom": 2.165, "share_of_its_oxygens_on_Si": 0.64, "share_of_its_oxygens_on_Hf": 0.36}}, "Si_O_Si_bridges": 39, "oxygens_on_one_Si": 18, "O_O_bonds": 0}, "structure_from_the_learned_potentials": {"cell_angstrom": [10.5, 10.5, 28.0], "elements": "O O O O O O Si Si O Si Si O Si Si O O O Si O O O O O Si O Si O O O O O O Si O O Si Si Si O Si O O O O Si O O O Si O O Si Si Si O Si O O O Si O Si O O O Si O O O Si O O O Hf O Hf O O Hf O O O O O Hf Hf O O O O O O Hf O Hf O O O O Hf O O O O O O Hf Hf Hf Hf O O Hf O O O Hf Hf O O O Hf O O O Hf Hf Hf O Hf O O O Hf Hf O O Hf O O O O O Hf O O O O O B Pa O O B Pa O", "tags": "010010110101110000001111100001100101110110010101000011100010001111111111211221122212122212112112111122211112121122222122212122222121121112112111111111111111", "positions_angstrom": [[6.141, 8.973, 7.422], [0.23, 2.192, 12.23], [9.391, 1.949, 9.182], [10.166, 5.298, 6.376], [0.908, 7.756, 9.987], [6.963, 2.756, 8.535], [8.363, 3.19, 9.298], [4.858, 6.496, 15.597], [1.742, 6.793, 5.604], [4.171, 10.395, 10.506], [8.683, 5.002, 6.982], [4.228, 7.93, 15.948], [8.936, 1.671, 15.574], [9.835, 0.903, 12.674], [5.403, 3.307, 6.577], [3.148, 7.397, 7.781], [1.824, 9.548, 8.105], [3.17, 6.574, 6.376], [3.683, 3.306, 8.555], [4.172, 9.455, 9.172], [2.819, 10.247, 11.405], [10.214, 5.554, 15.276], [9.928, 5.667, 10.796], [3.868, 2.99, 10.141], [4.907, 6.919, 10.682], [0.199, 6.823, 6.126], [8.494, 9.266, 6.698], [4.538, 7.1, 5.648], [6.724, 8.22, 5.127], [2.431, 3.043, 10.891], [5.046, 0.285, 16.892], [7.877, 6.436, 6.761], [0.592, 8.653, 8.692], [1.064, 7.19, 12.467], [10.077, 9.801, 9.176], [9.04, 0.41, 9.702], [0.064, 7.121, 11.206], [5.217, 8.096, 11.789], [7.638, 0.006, 8.936], [8.421, 5.176, 11.201], [3.969, 8.108, 12.825], [3.407, 5.007, 6.628], [8.854, 4.558, 8.556], [1.373, 4.494, 12.857], [5.357, 8.448, 6.065], [8.912, 1.157, 14.014], [4.016, 9.436, 6.407], [0.365, 10.22, 13.1], [8.147, 7.855, 5.916], [7.968, 3.675, 6.297], [6.979, 1.038, 6.589], [7.304, 10.127, 7.41], [8.171, 7.496, 12.674], [5.542, 5.549, 10.074], [4.472, 1.478, 10.267], [4.506, 4.257, 7.544], [0.11, 7.644, 7.528], [5.345, 5.358, 8.457], [5.373, 9.636, 11.285], [3.329, 9.028, 7.856], [9.567, 7.525, 5.148], [6.842, 2.643, 6.925], [1.553, 10.369, 17.309], [2.69, 3.743, 15.345], [9.18, 7.98, 11.499], [4.009, 0.994, 15.858], [4.868, 4.182, 10.71], [9.118, 0.427, 16.765], [8.293, 3.581, 10.886], [1.626, 2.998, 12.301], [6.632, 7.845, 12.499], [8.97, 0.482, 11.335], [10.364, 3.494, 22.871], [3.351, 9.096, 17.287], [10.31, 7.863, 19.096], [10.363, 10.184, 21.346], [5.113, 9.066, 21.058], [6.808, 5.193, 19.136], [5.034, 6.612, 18.803], [5.112, 6.344, 20.859], [5.114, 3.814, 21.049], [6.861, 3.495, 22.869], [8.464, 5.228, 17.142], [8.613, 9.07, 21.053], [4.919, 1.455, 18.673], [6.863, 4.933, 21.339], [10.365, 6.3, 22.811], [10.361, 1.051, 22.823], [1.498, 7.983, 17.231], [1.612, 9.064, 21.054], [10.337, 5.287, 19.088], [3.348, 5.222, 19.196], [1.612, 7.592, 22.443], [3.445, 10.436, 19.139], [3.19, 3.872, 17.535], [8.614, 3.819, 21.057], [8.88, 7.83, 16.99], [7.584, 2.442, 16.073], [8.719, 7.978, 14.096], [8.456, 6.614, 15.473], [5.12, 1.093, 20.862], [8.613, 6.347, 20.856], [3.36, 8.74, 22.873], [7.052, 7.742, 19.188], [5.158, 3.2, 17.498], [4.666, 5.64, 17.029], [7.086, 3.672, 17.642], [1.613, 2.345, 22.448], [8.702, 6.572, 18.771], [5.112, 7.594, 22.446], [1.677, 5.346, 17.08], [10.169, 2.708, 15.718], [10.365, 4.931, 21.34], [3.363, 6.298, 22.815], [1.617, 6.342, 20.857], [10.361, 8.742, 22.87], [3.363, 10.179, 21.345], [10.434, 9.203, 17.555], [6.862, 6.301, 22.814], [6.863, 8.743, 22.872], [8.614, 1.099, 20.862], [1.813, 1.279, 18.726], [1.615, 3.812, 21.053], [5.353, 8.585, 18.062], [3.364, 3.492, 22.87], [3.364, 4.93, 21.34], [8.612, 7.597, 22.441], [5.114, 2.347, 22.444], [3.365, 1.05, 22.814], [8.539, 1.152, 18.701], [1.609, 1.092, 20.865], [3.303, 7.706, 18.881], [3.912, 5.871, 14.443], [6.863, 10.185, 21.347], [10.386, 4.159, 17.045], [6.918, 10.153, 19.076], [6.471, 6.421, 15.365], [8.613, 2.346, 22.448], [3.388, 2.573, 19.299], [10.307, 0.121, 19.165], [6.867, 1.052, 22.822], [3.182, 10.286, 15.179], [1.241, 3.059, 18.051], [1.583, 6.597, 18.723], [3.141, 1.762, 17.042], [4.42, 2.167, 14.84], [7.129, 5.745, 10.377], [1.688, 7.939, 14.767], [6.819, 2.189, 19.018], [3.229, 2.816, 14.504], [1.745, 5.883, 14.381], [2.621, 2.307, 13.387], [8.247, 5.81, 12.716], [6.476, 8.893, 18.72], [2.242, 9.272, 13.247], [9.071, 2.962, 18.247]]}, "structure_after_r2SCAN": {"cell_angstrom": [10.5, 10.5, 28.0], "elements": "O O O O O O Si Si O Si Si O Si Si O O O Si O O O O O Si O Si O O O O O O Si O O Si Si Si O Si O O O O Si O O O Si O O Si Si Si O Si O O O Si O Si O O O Si O O O Si O O O Hf O Hf O O Hf O O O O O Hf Hf O O O O O O Hf O Hf O O O O Hf O O O O O O Hf Hf Hf Hf O O Hf O O O Hf Hf O O O Hf O O O Hf Hf Hf O Hf O O O Hf Hf O O Hf O O O O O Hf O O O O O B Pa O O B Pa O", "tags": "010010110101110000001111100001100101110110010101000011100010001111111111211221122212122212112112111122211112121122222122212122222121121112112111111111111111", "positions_angstrom": [[6.141, 8.973, 7.422], [0.281, 1.959, 12.222], [9.391, 1.949, 9.182], [10.166, 5.298, 6.376], [0.912, 7.725, 9.968], [6.963, 2.756, 8.535], [8.363, 3.184, 9.29], [4.895, 6.083, 15.452], [1.742, 6.793, 5.604], [4.195, 10.362, 10.52], [8.683, 5.002, 6.982], [4.182, 7.476, 15.826], [8.944, 1.215, 15.494], [9.874, 0.661, 12.607], [5.403, 3.307, 6.577], [3.148, 7.397, 7.781], [1.824, 9.548, 8.105], [3.17, 6.574, 6.376], [3.683, 3.306, 8.555], [4.172, 9.455, 9.172], [2.857, 10.12, 11.414], [10.25, 5.145, 15.193], [9.93, 5.587, 10.78], [3.866, 2.966, 10.132], [4.958, 6.914, 10.658], [0.199, 6.823, 6.126], [8.494, 9.266, 6.698], [4.538, 7.1, 5.648], [6.724, 8.22, 5.127], [2.398, 2.999, 10.828], [5.033, -0.158, 16.773], [7.877, 6.436, 6.761], [0.592, 8.653, 8.692], [1.227, 6.945, 12.367], [10.077, 9.801, 9.176], [9.038, 0.407, 9.677], [0.136, 7.003, 11.184], [5.309, 8.069, 11.769], [7.638, 0.006, 8.936], [8.424, 5.112, 11.204], [4.091, 8.006, 12.835], [3.407, 5.007, 6.628], [8.854, 4.558, 8.556], [1.34, 4.253, 12.906], [5.357, 8.448, 6.065], [8.912, 0.79, 13.922], [4.016, 9.436, 6.407], [0.4, 9.953, 12.953], [8.147, 7.855, 5.916], [7.968, 3.675, 6.297], [6.979, 1.038, 6.589], [7.304, 10.127, 7.41], [8.249, 7.427, 12.718], [5.551, 5.521, 10.073], [4.464, 1.454, 10.296], [4.506, 4.257, 7.544], [0.11, 7.644, 7.528], [5.345, 5.358, 8.457], [5.426, 9.613, 11.272], [3.329, 9.028, 7.856], [9.567, 7.525, 5.148], [6.842, 2.643, 6.925], [1.562, 9.884, 17.188], [2.775, 3.376, 15.26], [9.301, 7.892, 11.587], [4.018, 0.577, 15.74], [4.856, 4.163, 10.711], [9.134, -0.044, 16.645], [8.284, 3.528, 10.89], [1.65, 2.809, 12.255], [6.739, 7.827, 12.458], [8.944, 0.384, 11.296], [10.377, 2.987, 22.738], [3.349, 8.632, 17.188], [10.323, 7.384, 18.989], [10.376, 9.678, 21.213], [5.126, 8.559, 20.925], [6.829, 4.714, 19.018], [5.057, 6.139, 18.679], [5.125, 5.837, 20.726], [5.126, 3.308, 20.916], [6.874, 2.988, 22.736], [8.438, 4.763, 16.98], [8.626, 8.563, 20.92], [4.937, 0.978, 18.575], [6.876, 4.426, 21.206], [10.378, 5.794, 22.678], [10.374, 0.544, 22.69], [1.505, 7.492, 17.128], [1.625, 8.558, 20.921], [10.343, 4.81, 18.937], [3.373, 4.747, 19.057], [1.625, 7.085, 22.31], [3.451, 9.955, 19.008], [3.201, 3.399, 17.412], [8.627, 3.313, 20.924], [8.893, 7.334, 16.893], [7.583, 1.959, 15.993], [8.746, 7.781, 14.194], [8.479, 6.173, 15.311], [5.134, 0.587, 20.729], [8.626, 5.84, 20.723], [3.373, 8.234, 22.74], [7.059, 7.266, 19.065], [5.157, 2.722, 17.397], [4.749, 5.205, 16.879], [7.08, 3.203, 17.53], [1.626, 1.839, 22.314], [8.702, 6.092, 18.634], [5.125, 7.087, 22.313], [1.701, 4.903, 16.942], [10.185, 2.244, 15.642], [10.378, 4.424, 21.207], [3.376, 5.791, 22.682], [1.63, 5.835, 20.724], [10.374, 8.235, 22.737], [3.376, 9.672, 21.212], [10.44, 8.712, 17.434], [6.875, 5.794, 22.681], [6.876, 8.236, 22.738], [8.627, 0.592, 20.729], [1.814, 0.808, 18.591], [1.628, 3.306, 20.92], [5.362, 8.104, 17.917], [3.377, 2.985, 22.737], [3.377, 4.424, 21.207], [8.625, 7.09, 22.308], [5.127, 1.84, 22.311], [3.378, 0.543, 22.681], [8.544, 0.68, 18.574], [1.622, 0.586, 20.732], [3.32, 7.23, 18.765], [3.938, 5.478, 14.289], [6.876, 9.678, 21.214], [10.388, 3.705, 16.944], [6.917, 9.673, 18.942], [6.492, 6.042, 15.183], [8.626, 1.84, 22.315], [3.394, 2.078, 19.18], [10.314, -0.356, 19.033], [6.88, 0.545, 22.689], [3.181, 9.914, 15.015], [1.254, 2.612, 17.95], [1.596, 6.124, 18.61], [3.105, 1.313, 16.895], [4.46, 1.757, 14.739], [7.138, 5.699, 10.401], [1.643, 7.635, 14.672], [6.832, 1.716, 18.91], [3.319, 2.477, 14.392], [1.789, 5.589, 14.435], [2.743, 2.086, 13.221], [8.278, 5.722, 12.742], [6.483, 8.414, 18.582], [2.263, 8.991, 13.146], [9.071, 2.496, 18.137]]}, "run_times": ["melt and quench of 2 cells with the learned potential PET-MAD, 64 runs (156 atoms): 2,902 to 4,770 s each on 4 vCPUs (AMD EPYC).", "r²SCAN relaxation, 127 runs (156 atoms): 248 to 3,036 s each on 16 vCPUs (AMD EPYC, Intel Xeon).", "HSE06 single point, 4 runs (156 atoms): 382 to 562 s each on 16 vCPUs (AMD EPYC)."]}